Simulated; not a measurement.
{"formula": "Sc2CoRh", "space_group": "P4/mmm", "property": "altermagnetism and spin splitting", "method": {"name": "r²SCAN", "program": "dft", "known_error": "Its classing of a given order agreed with a second analysis for all 137 antiferromagnets in our tests, so it is as sure as the calculated order and structure."}, "notes": ["The remaining notes are on the crystal's structure and ground state.", "r²SCAN puts the magnetic metals Cr, Fe and Co too low in energy beside many of their compounds, so one that has been made can seem unstable, most of all where that element is among its competing phases.", "r²SCAN can give a metal moments that are too large, or that the real one lacks, and can choose the wrong order."], "values": {"is_altermagnet": false, "largest_spin_moment_within_a_sphere_μB": 1.29}, "structure": {"cell": {"a": 4.514, "c": 3.165}, "sites": [["Sc", "2e", 0, 0.5, 0.5], ["Co", "1a", 0, 0, 0], ["Rh", "1c", 0.5, 0.5, 0]], "relaxed_in": "r²SCAN", "starting_structure": "a calculated one from the Alexandria database"}, "ground_state": {"method": "r²SCAN", "program": "dft", "energy_above_hull_meV_per_atom": 3, "magnetic_order": "antiferromagnetic"}, "notes_on_the_results": {"notes": ["In the calculated order, spins are parallel out to 3.16 Å, and opposed in all of the Co–Co pairs at 4.51 Å and in all at 5.51 Å. The real crystal's pattern can be another.", "It isn't an altermagnet, since a translation takes one spin's atoms to the other's, which makes the two spins' bands the same at every k-point. None of the orders that were searched is one."]}}